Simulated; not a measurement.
{"formula": "Gd2Si2O7", "space_group": "P2_1/c", "property": "magnetic ordering temperature, exchange couplings and magnons", "method": {"name": "r²SCAN fit to collinear orders' energies, with a classical Monte Carlo", "program": "The DFT code and UppASD 6.0.2", "known_error": "Our tests had too few crystals with such spins to give its error."}, "notes": ["These values belong to the calculated collinear order, which may well not be the real one, and another order would have others.", "The couplings are from the energies of collinear orders, with the relaxed crystal held. 14 runs were made, in cells of up to 44 atoms. The k-meshes have 15 to 30 points.", "The model leaves out anisotropy, which can hold a collinear order against a small gain.", "The Curie–Weiss temperature is much rougher than an ordering temperature, and can have the wrong sign where couplings compete.", "A coupling's neighbours are the number of such pairs that an atom of its first site has, on average.", "With the same couplings, quantum spins S would have mean-field and Curie–Weiss temperatures (S + 1)/S times as large as these classical ones.", "The model leaves out the spins' dipolar energy, which matters where they order at a few kelvin.", "The remaining notes are on the crystal's structure and ground state.", "A crystal with this formula and space group has been made, but this one began from another, predicted structure, and needn't have the same arrangement of atoms.", "The gap in r²SCAN is typically 20 to 30% too narrow, by our tests.", "r²SCAN can choose the wrong magnetic order, or give one to a crystal that really has none."], "caution": "Some of these results are doubtful; see the notes after them.", "structure": {"cell": {"a": 4.71, "b": 11.03, "c": 5.668, "beta": 95.92}, "sites": [["Gd", "4e", 0.3861, 0.1499, 0.5933], ["Si", "4e", 0.1397, 0.6111, 0.3587], ["O", "2a", 0, 0, 0], ["O", "4e", 0.1177, 0.1999, 0.2468], ["O", "4e", 0.2922, 0.5526, 0.1379], ["O", "4e", 0.3741, 0.6815, 0.5389]], "relaxed_in": "r²SCAN", "starting_structure": "a calculated one from the Open Quantum Materials Database"}, "values": {"neel_temperature_K": null, "mean_field_temperature_K": null, "curie_weiss_temperature_K": -9.7, "model_keeps_the_order": false, "magnon_bandwidth_meV": null, "mean_spins_with_what_they_induce_μB": {"Gd": 7.0}, "chief_couplings": [{"pair": "Gd–Gd", "distance_Å": 3.59, "neighbours": 2, "spins": "opposed", "J_meV": -0.88}, {"pair": "Gd–Gd", "distance_Å": 3.67, "neighbours": 1, "spins": "opposed", "J_meV": -0.73}, {"pair": "Gd–Gd", "distance_Å": 4.71, "neighbours": 2, "spins": "parallel", "J_meV": -0.01}, {"pair": "Gd–Gd", "distance_Å": 4.95, "neighbours": 1, "spins": "opposed", "J_meV": 0.02}, {"pair": "Gd–Gd", "distance_Å": 5.69, "neighbours": 3, "spins": "opposed", "J_meV": 0.0}]}, "ground_state": {"method": "r²SCAN", "program": "dft", "energy_above_hull_meV_per_atom": 9, "magnetic_order": "antiferromagnetic"}, "notes_on_the_results": {"notes": ["They are fitted to E = −Σ J e·e over pairs of unit vectors, so a positive J favours parallel spins. There are 7 couplings, out to 5.7 Å, which take in those of longer bonds. Of the couplings, 1 is too small to tell from none, and taken as none. The fit misses the energies by 0.00 meV per spin, where those energies span 2.5 meV per spin.", "All of one atom's couplings add up to: Gd +2.46 meV. In such a sum each counts as positive where it favours this order. In the model, parallel spins lie 2.5 meV per spin above this order, with the structure held.", "Cooled in UppASD, the model ends in another collinear order, 0.04 meV per spin below this order. That gain is 3.3% of the cooled state's energy. In that state the Gd–Gd pairs at 4.71 Å that are parallel in this order have a mean cosine of −1.00, and the Gd–Gd pairs at 4.95 Å that are opposed in this order have a mean cosine of +1.00.", "In a classical Monte Carlo (UppASD) the cooled state orders at 4.7 K, against 9.8 K in mean field. Since that state isn't the collinear order that was calculated, neither of its temperatures is given as a value. In one direction its order has next to no stiffness, since its layers or chains are hardly coupled or since couplings cancel, and a lone layer or chain of such spins never quite orders. So the Monte Carlo's figure is only an estimate: the temperature at which the order spreads across the finite sample that was simulated, or across one of its layers. Whether and where the real crystal orders would depend on its anisotropy and on quantum fluctuations, which are left out.", "The remaining notes are on the crystal's structure and ground state.", "The crystal lies 9 meV per atom above another structure of this formula, a measured one (COD 8103805) in space group P-1."]}, "run_times": {"this_property": ["r²SCAN single point, 3 runs (22 atoms, 30 k-points, spin-polarised): 28 to 44 s each on 4 vCPUs (AMD EPYC), summing to 1.9 min.", "r²SCAN single point, 11 runs (spin-polarised): from 12 s (44 atoms, 15 k-points) to 22 s (44 atoms, 20 k-points) on 16 vCPUs (AMD EPYC), summing to 3.0 min.", "UppASD, classical Heisenberg Monte Carlo temperature scan with the model's ground state (4 spins and 18 couplings per cell, supercells of some thousands of spins): 44 s on 16 vCPUs (AMD EPYC).", "Together these used 67 vCPU-minutes."]}}